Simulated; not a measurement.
{"formula": "Ba2Pd3AuGe4", "space_group": "P-4m2", "property": "Mössbauer parameters", "of": {"nucleus": "197Au"}, "method": {"name": "r²SCAN", "program": "dft", "known_error": "Those of linear gold(I) were 11 to 38% too small, and those of square-planar gold(III) up to 1.9 mm/s off, most of all where the measured one is near zero."}, "notes": ["Spin–orbit coupling is left out, which can move the gradients at and beside Au. In our tests it moved some heavy elements' by next to nothing, and Bi's in Bi₂Se₃ by over half.", "The line was fitted to shifts from −1.47 to +2.45 mm/s, so one outside that range may be further off."], "values": {"sites": {"Au": {"isomer_shift_mm_per_s": null, "quadrupole_splitting_mm_per_s": 1.09, "Vzz_1e21_V_per_m2": 10.2, "asymmetry": 0, "Vzz_axis": "along c"}}}, "structure": {"cell": {"a": 4.546, "c": 10.395}, "sites": [["Ba", "2g", 0, 0.5, 0.2546], ["Pd", "1a", 0, 0, 0], ["Pd", "2g", 0, 0.5, 0.6198], ["Au", "1b", 0.5, 0.5, 0], ["Ge", "1c", 0.5, 0.5, 0.5], ["Ge", "1d", 0, 0, 0.5], ["Ge", "2g", 0, 0.5, 0.8756]], "relaxed_in": "r²SCAN", "starting_structure": "a calculated one from the Alexandria database"}, "ground_state": {"method": "r²SCAN", "program": "dft", "energy_above_hull_meV_per_atom": 46, "magnetic_order": "none"}, "notes_on_the_results": {"notes": ["The parameters are for atoms at rest. Velocities are for the γ ray of 77.3 keV. The splitting has the sign of eQVzz, for the ground level's tabulated quadrupole moment Q of +547 mb (Stone, IAEA, INDC(NDS)-0833, 2021).", "At Au the isomer shift comes out as +3.30 mm/s.", "By Löwdin's projections in the DFT code, Au's d orbitals hold 9.57 electrons, and dxy + dx²−y² − (dxz + dyz)/2 − dz² is −0.02, with z along the axis of Vzz. These counts move charge from anions to cations, so they compare only between sites with like neighbours, and to about 0.03 electron. A positive imbalance makes Vzz more positive, but uneven p orbitals, which aren't counted, often outweigh it.", "The isomer shift is against a source in Pt, from the density at the nucleus by a straight line that is fitted to the measured shifts of 12 sites. It misses those by nearly a fifth of their range, so the shift isn't given as a value."]}, "run_times": {"this_property": ["r²SCAN single point with electric field gradients (10 atoms, 1,960 k-points): 86 s on 4 vCPUs (Intel Xeon).", "r²SCAN single point with electric field gradients on a coarser k-mesh as a check (10 atoms, 864 k-points): 53 s on 4 vCPUs (Intel Xeon).", "r²SCAN single point (10 atoms, 432 k-points): 67 s on 4 vCPUs (Intel Xeon).", "Together these used 14 vCPU-minutes."]}}